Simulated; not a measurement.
{"formula": "K2AgVS4", "space_group": "Fddd", "property": "the gap and the moments in a hybrid functional", "method": {"name": "a hybrid functional, starting from the crystal as relaxed in r²SCAN+rVV10", "program": "dft", "settings": {"hybrid": "r2SCAN0"}, "run_in": "r²SCAN0", "as_run": ["The DFT code calculated the crystal as relaxed in r²SCAN+rVV10, with no atom moved, in r²SCAN0, which has 25% exact exchange at every range, with the rest of exchange and correlation from r²SCAN."], "in_general": "Bands and any moments are made self-consistent in the hybrid from the ground state's magnetic order, with atoms held and without spin–orbit coupling. The less a crystal screens, the more exact exchange it needs. In our tests against 125 nonmagnetic solids' measured gaps, HSE06 was mostly nearer where PBE0 gave under 5 eV, which averaged 0.5 too wide. PBE0 was nearer above. Beyond 6.5 eV both fell short. The DFT code gives the levels and the moments, and our own scripts find the band edges among them."}, "notes": ["The DFT code calculated the crystal as relaxed in r²SCAN+rVV10, with no atom moved, in r²SCAN0, which has 25% exact exchange at every range, with the rest of exchange and correlation from r²SCAN."], "structure": {"origin_choice": 2, "cell": {"a": 5.765, "b": 12.811, "c": 21.943}, "sites": [["K", "16g", 0.125, 0.125, 0.443], ["Ag", "8a", 0.125, 0.125, 0.125], ["V", "8b", 0.125, 0.125, 0.625], ["S", "32h", 0.0787, 0.2733, 0.9332]], "relaxed_in": "r²SCAN+rVV10", "starting_structure": "a measured one from the Crystallography Open Database"}, "values": {"band_gap_by_r²SCAN0_in_eV": 3.21}, "notes_on_the_results": {"notes": ["Band gap (r²SCAN0): 3.21 eV, indirect, from a point near k = (0.49, 0, 0) to a point near k = (0, 0.67, 0). The least direct gap is 3.29 eV, at a point near k = (0.49, 0, 0). r²SCAN+rVV10's own gap is 1.53 eV, from a point near k = (0.49, 0, 0) to Γ, and its least direct gap is 1.61 eV. Here k is in the reciprocal axes of the conventional cell."]}, "run_times": {"this_calculation": ["r²SCAN0 single point with band energies, 2 runs (16 atoms, 45 k-points): 40 s (bands at 1 k-point) and 61 s (bands at 5 k-points) on 16 vCPUs."]}}